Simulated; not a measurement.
{"formula": "LaCu3Ru4O12", "space_group": "Im-3", "property": "vacancy", "of": {"defect": "Ru vacancy", "charge": 0}, "method": {"name": "r²SCAN supercell, relaxed in a fixed cell", "program": "dft", "known_error": "In 25 pure metals the vacancy's energy was 0.3 eV from the measured one on average and up to 1.1 eV off; no alloy or metallic compound was checked, and of magnetic compounds only two oxides, whose O vacancies were 0.3 and 0.9 eV too high."}, "notes": ["It is in a ferrimagnetic supercell of 80 atoms that repeats every 10.6 Å.", "In the compound the chemical potential of Ru is at most its element's, and wherever it is lower, the vacancy costs less by as much.", "The remaining notes are on the crystal's structure and ground state.", "r²SCAN binds monovalent Cu in oxides too weakly against divalent Cu and the metal, by about 0.1 eV for each Cu atom in our test against measurement. So it makes Cu₂O unstable against CuO and Cu, though the real one is stable.", "Without a U, r²SCAN can turn an insulating oxide or halide with moments into a metal.", "r²SCAN can give a metal moments that are too large, or that the real one lacks, and can choose the wrong order."], "caution": "The crystal's structure or ground state is in some doubt; see the notes after the results.", "values": {"formation_energy_with_its_atom_put_in_its_element_eV": 1.69, "the_same_with_no_atom_moved_eV": 3.59, "element_as": "hcp Ru (space group P6_3/mmc)", "change_of_net_moment_muB": 2.0}, "structure": {"cell": {"a": 7.471}, "sites": [["La", "2a", 0, 0, 0], ["Cu", "6b", 0, 0.5, 0.5], ["Ru", "8c", 0.25, 0.25, 0.25], ["O", "24g", 0, 0.1727, 0.3084]], "relaxed_in": "r²SCAN", "starting_structure": "a calculated one from the Materials Project"}, "ground_state": {"method": "r²SCAN", "program": "dft", "energy_above_hull_meV_per_atom": 9, "magnetic_order": "ferrimagnetic"}, "notes_on_the_results": {"notes": ["Relaxing moves the nearest atoms: 6 O by 0.13 Å outwards.", "A learned potential (PET-OMat) gave DFT its first guess, and found no other low minimum by pushing the atoms around this vacancy.", "The remaining notes are on the crystal's structure and ground state.", "The ground state leaves out spin–orbit coupling, which is strong on Ru, and can change or remove the moments, and with them the order and any gap."]}, "run_times": {"this_property": ["The learned potential PET-OMat, relaxations of a supercell with a vacancy (79 atoms, 1 defect position): 51 s on 16 vCPUs (AMD EPYC).", "r²SCAN relaxation in a fixed cell, 2 runs (3×3×3 k-mesh, spin-polarised): 51 s (80 atoms, 4 steps) and 76 s (79 atoms, 5 steps) on 16 vCPUs (AMD EPYC).", "r²SCAN single point, 3 runs (spin-polarised): from 17 s (20 atoms, 864 k-points) to 3.3 min (79 atoms, 6×6×6 k-mesh) on 16 vCPUs (AMD EPYC), summing to 4.4 min.", "r²SCAN single point (20 atoms, 108 k-points, spin-polarised): 14 s on 4 vCPUs (AMD EPYC).", "Together these used 2.0 vCPU-hours.", "Its runs, timed or not, include those on the perfect crystal, but not any shared ones behind its element's energy."]}}